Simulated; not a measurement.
{"property": "segregation of a dopant, solute or vacancy to a planar fault", "host": "Ir", "host_structure": "fcc", "fault": "intrinsic stacking fault on (1 1 1)", "guest": "Sc on a site of Ir", "series": ["Guests on sites of Ir at the intrinsic stacking fault on (1 1 1) in fcc Ir"], "definition": "A segregation energy is that of the cell with the guest at a site, less that with it at the reference, 12.2 Å from the fault's middle. A negative one means that the fault binds the guest.", "method": "r²SCAN, with plane waves and PAW, in a fixed periodic cell of 132 sites, in which the faults lie 24 Å apart and the guest 9.4 Å from its images. The learned potential PET-MAD, which knows no charge, relaxed 15 starts, with the guest or its neighbours pushed off each site. r²SCAN relaxed every atom, from each ideal site, keeping each start's symmetry. The plane waves faded out smoothly about a cutoff of 570 eV, with Gaussian smearing of 0.2 eV, and energies are taken to zero width. It was relaxed on 4×4×1 k-points, and its energy is on 7×7×2. The DFT code's search for lower electronic states ran on each final structure, on the coarser mesh, and included magnetic ones. PBEsol and RPBE repeated the main sites as single points on r²SCAN's structures, at 330 and 330 eV. The structures were scaled by 0.996 for PBEsol and 1.011 for RPBE, which brings the pure host to that functional's own volume. There is no spin–orbit coupling, and no vibration or temperature. Neighbours are listed out to 3.32 Å, or to 1.22 times the nearest one's distance if that is more.", "known_errors": "No segregation energy has been checked directly. The changes that they imply in an intrinsic fault's energy missed their check against four measured alloys of Cu and Ag, with 5 to 10% of solute: all fell, as measured, but the median error was 75% (8 mJ/m²), and the three of Cu fell too far. Wider or longer cells, or denser k-meshes, moved the energies of ten substitutional solutes in nonmagnetic elemental metals by 0.005 eV (5%) on average, and at most by 0.02. Larger cells weren't tried in compounds. A search with three times the starts and no symmetry changed one of 13 cases drawn at random, none of them an interstitial, by over 0.01 eV. That was Ni in TiN, by 0.06, which can leave its site in several directions. A metal's expansion is an estimate, corrected by the finer mesh's stress and a guessed stiffness, and can differ by 0.05 Å from its relaxed structure's.", "segregation_energy_on_the_site_nearest_the_fault's_middle_eV": {"r2SCAN": -0.394, "PBEsol": -0.369, "RPBE": -0.341}, "agreement": "The methods agree on the sign. They span 0.053, or 14% of their mean size.", "sites": [{"height_ang": -1.12, "segregation_energy_eV": {"r2SCAN": -0.394, "PBEsol": -0.369, "RPBE": -0.341}, "r2SCAN": {"without_the_guest": {"stacking": "hexagonal", "neighbours_ang": "9 Ir at 2.718, 3 Ir at 2.741", "bader_charge_e": -0.02}, "neighbours_ang": "3 Ir at 2.726, 6 Ir at 2.739, 3 Ir at 2.757", "move_off_the_site_ang": 0.05, "bader_charge_e": 1.6, "segregation_on_the_coarser_mesh_eV": -0.435}}, {"height_ang": -3.34, "segregation_energy_eV": {"r2SCAN": -0.21, "PBEsol": -0.176, "RPBE": -0.168}, "r2SCAN": {"without_the_guest": {"stacking": "cubic", "neighbours_ang": "6 Ir at 2.715, 6 Ir at 2.719", "bader_charge_e": 0.02}, "neighbours_ang": "9 Ir at 2.724, 3 Ir at 2.762", "move_off_the_site_ang": 0.03, "bader_charge_e": 1.6, "segregation_on_the_coarser_mesh_eV": -0.21}}, {"height_ang": -5.55, "segregation_energy_eV": {"r2SCAN": 0.053}, "r2SCAN": {"without_the_guest": {"stacking": "cubic", "neighbours_ang": "3 Ir at 2.713, 9 Ir at 2.720", "bader_charge_e": 0.0}, "neighbours_ang": "6 Ir at 2.728, 6 Ir at 2.741", "move_off_the_site_ang": 0.01, "bader_charge_e": 1.6, "segregation_on_the_coarser_mesh_eV": 0.057}}, {"height_ang": -10.0, "segregation_energy_eV": {"r2SCAN": -0.015}, "r2SCAN": {"without_the_guest": {"stacking": "cubic", "neighbours_ang": "12 Ir at 2.719", "bader_charge_e": 0.0}, "neighbours_ang": "6 Ir at 2.728, 6 Ir at 2.742", "move_off_the_site_ang": 0.0, "bader_charge_e": 1.6, "segregation_on_the_coarser_mesh_eV": -0.007}}, {"height_ang": -12.22, "role": "the reference", "stands_at_eV": 0.0, "r2SCAN": {"without_the_guest": {"stacking": "cubic", "neighbours_ang": "12 Ir at 2.719", "bader_charge_e": 0.0}, "neighbours_ang": "6 Ir at 2.728, 6 Ir at 2.741", "move_off_the_site_ang": 0.0, "bader_charge_e": 1.6}}], "change_in_the_fault's_energy_for_each_percent_of_those_sites_mJ_per_m2": {"about": "It's an estimate for dilute guests spread at random, with no segregation. One part sums the energies on the 6 atomic planes of Ir nearest the fault, and is uncertain by about 2.3, from the reference alone. The other is from the clean fault's energies in the DFT code under biaxial strains of ±2%, as each per cent changes the lattice by +0.07%, taken as alike along all axes.", "r2SCAN": -28.7, "its_parts": {"from_the_sites": -27.6, "from_the_lattice": -1.2}}, "relaxation_volume_at_the_reference_from_the_cell's_pressure_r2SCAN_ang3": 3.0, "clean_fault_r2SCAN": {"energy_mJ_per_m2": 437, "expansion_along_the_normal_ang": 0.01, "volume_for_each_site_ang3": 14.22}, "perfect_crystal_r2SCAN": {"space_group": "Fm-3m (225)", "unstrained_cell_to_which_the_indices_refer": {"a_ang": 3.845, "b_ang": 3.845, "c_ang": 3.845, "alpha": 90.0, "beta": 90.0, "gamma": 90.0}, "bulk_modulus_at_fixed_shape_and_sites_GPa": 377}, "structures_r2SCAN": {"about": "The atoms are those nearest the guest, in Å from it, with z along the fault's normal.", "cell_ang": [[8.157, -4.709, 0.0], [0.0, 9.419, 0.0], [0.0, 0.0, 24.431]], "at_a_height_of_-1.12_ang": ["Sc 0.000 0.000 0.000", "Ir 1.393 0.804 2.201", "Ir 0.000 -1.609 2.201", "Ir -1.393 0.804 2.201", "Ir 1.366 2.373 -0.047", "Ir 2.738 -0.003 -0.047", "Ir -1.372 -2.370 -0.047", "Ir 1.372 -2.370 -0.047", "Ir -2.738 -0.003 -0.047", "Ir -1.366 2.373 -0.047", "Ir 1.364 0.788 -2.263", "Ir 0.000 -1.575 -2.263", "Ir -1.364 0.788 -2.263", "Ir -2.708 -1.563 2.193", "Ir 2.708 -1.563 2.193", "Ir 0.000 3.127 2.193", "Ir -2.705 -1.562 -2.253", "Ir 2.705 -1.562 -2.253", "Ir 0.000 3.124 -2.253", "Ir 0.000 0.000 4.394", "Ir 1.365 -3.924 2.200", "Ir -2.716 3.144 2.200", "Ir -4.078 -2.354 -0.048", "Ir 0.000 4.709 -0.048", "Ir 4.078 -2.354 -0.048", "Ir 2.720 3.136 -2.265", "Ir 4.076 0.788 -2.265", "Ir -1.356 -3.924 -2.265", "Ir 1.356 -3.924 -2.265", "Ir -4.076 0.788 -2.265"], "at_the_reference": ["Sc 0.000 0.000 0.000", "Ir 1.364 2.362 0.000", "Ir 2.728 0.000 0.000", "Ir -1.364 -2.362 0.000", "Ir 1.364 -2.362 0.000", "Ir -2.728 0.000 0.000", "Ir -1.364 2.362 0.000", "Ir 1.368 0.790 -2.240", "Ir -1.368 -0.790 2.240", "Ir 1.368 -0.790 2.240", "Ir 0.000 -1.580 -2.240", "Ir 0.000 1.580 2.240", "Ir -1.368 0.790 -2.240", "Ir 2.710 1.565 2.212", "Ir -2.710 -1.565 -2.212", "Ir 0.000 -3.129 2.212", "Ir 2.710 -1.565 -2.212", "Ir -2.710 1.565 2.212", "Ir 0.000 3.129 -2.212", "Ir 4.078 2.355 0.000", "Ir 0.000 4.709 0.000", "Ir 4.078 -2.355 0.000", "Ir 2.722 -3.138 2.223", "Ir 1.357 -3.926 -2.223", "Ir -1.357 3.926 2.223", "Ir -2.722 3.138 -2.223", "Ir 1.359 0.784 4.443", "Ir -1.359 -0.784 -4.443", "Ir 0.000 -1.569 4.443", "Ir 1.359 -0.784 -4.443"]}, "run_times": ["r²SCAN relaxation of the perfect crystal, in the DFT code (1 atoms): 14 s on 8 vCPUs (AMD EPYC).", "r²SCAN relaxation of a fault, with single points of it and of the perfect crystal, in the DFT code, in which at least one calculation stopped for want of memory (11 atoms): 489 s on 16 vCPUs (AMD EPYC).", "a search of a guest's sites and forms on the learned potential PET-MAD (132 atoms): 73 s on 16 vCPUs (AMD EPYC).", "r²SCAN runs of the wide cell without a guest, in the DFT code, 2 runs (132 atoms): 153 to 470 s each on 16 vCPUs (AMD EPYC, Intel Xeon).", "r²SCAN relaxation and single point of a guest at one site, in the DFT code, 5 runs (132 atoms): 1,661 to 3,671 s each on 16 vCPUs (AMD EPYC, Intel Xeon).", "PBEsol search for the perfect crystal's volume, in the DFT code (1 atoms): 5 s on 8 vCPUs (AMD EPYC).", "PBEsol single points on r²SCAN's structures, in the DFT code, 3 runs (132 atoms): 323 to 781 s each on 16 vCPUs (AMD EPYC, Intel Xeon).", "RPBE search for the perfect crystal's volume, in the DFT code (1 atoms): 4 s on 8 vCPUs (AMD EPYC).", "RPBE single points on r²SCAN's structures, in the DFT code, 3 runs (132 atoms): 288 to 736 s each on 16 vCPUs (AMD EPYC)."]}